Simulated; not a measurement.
{"formula": "C16H12O4Sn", "space_group": "P-42_1c", "property": "electric field gradients and quadrupole couplings", "method": {"name": "r²SCAN+rVV10", "program": "dft", "known_error": "In our tests on 74 crystals, 83 quadrupole couplings of various elements lay typically 10% from the measured ones, and within 25% four times in five, though small ones can be far off."}, "notes": ["The gradients are for atoms at rest. Vzz is the tensor's principal value of largest size. A coupling is the size of eQVzz/h, for the isotope's tabulated quadrupole moment Q (Stone, IAEA, INDC(NDS)-0833, 2021). A site's number counts its element's sites in the structure's order.", "Spin–orbit coupling is left out, which can move the gradients at and beside Sn. In our tests it moved some heavy elements' by next to nothing, and Bi's in Bi₂Se₃ by over half.", "Our tests had no ²H. Where water or a CH₃, NH₃ or NH₄ group turns, a measured coupling is an average, and can be far smaller.", "The remaining notes are on the crystal's structure and ground state.", "In a crystal of molecules, the gap in r²SCAN+rVV10 was typically 35 to 45% narrower than by G₀W₀ in our tests."], "caution": "Some of these results are doubtful; see the notes after them.", "values": {"sites": {"Sn": {"Vzz_1e21_V_per_m2": 1.52, "asymmetry": 0.0}, "H1": {"Vzz_1e21_V_per_m2": 2.95, "asymmetry": 0.12, "isotope": "2H", "quadrupole_coupling_size_MHz": 0.204, "highest_NQR_line_MHz": 0.159}, "H2": {"Vzz_1e21_V_per_m2": 2.95, "asymmetry": 0.05, "isotope": "2H", "quadrupole_coupling_size_MHz": 0.204, "highest_NQR_line_MHz": 0.155}, "H3": {"Vzz_1e21_V_per_m2": 2.95, "asymmetry": 0.06, "isotope": "2H", "quadrupole_coupling_size_MHz": 0.204, "highest_NQR_line_MHz": 0.156}, "C1": {"Vzz_1e21_V_per_m2": 3.34, "asymmetry": 0.93}, "C2": {"Vzz_1e21_V_per_m2": -3.24, "asymmetry": 0.87}, "C3": {"Vzz_1e21_V_per_m2": 1.89, "asymmetry": 0.35}, "C4": {"Vzz_1e21_V_per_m2": 2.14, "asymmetry": 0.42}, "O": {"Vzz_1e21_V_per_m2": 13.5, "asymmetry": 0.01, "Vzz_axis": "at 36° to its shortest bond (to C)", "isotope": "17O", "quadrupole_coupling_size_MHz": 8.39, "highest_NQR_line_MHz": 2.52}}}, "structure": {"cell": {"a": 10.832, "c": 6.128}, "sites": [["Sn", "2a", 0, 0, 0], ["H", "8e", 0.1092, 0.4136, 0.34], ["H", "8e", 0.1048, 0.6369, 0.5664], ["H", "8e", 0.1433, 0.1829, 0.5986], ["C", "8e", 0.0181, 0.8405, 0.1985], ["C", "8e", 0.0451, 0.3377, 0.3319], ["C", "8e", 0.0608, 0.6907, 0.4402], ["C", "8e", 0.1015, 0.8059, 0.3538], ["O", "8e", 0.0727, 0.2481, 0.1846]], "relaxed_in": "r²SCAN+rVV10", "starting_structure": "a measured one from the Crystallography Open Database"}, "ground_state": {"method": "r²SCAN+rVV10", "program": "dft", "energy_above_hull_meV_per_atom": 417, "magnetic_order": "none"}, "notes_on_the_results": {"notes": ["Among the atoms of O, Vzz lies along 8 different directions.", "By Löwdin's projections, O's p orbital along the axis of Vzz holds 1.28 electrons, and the two across it 1.67 each on average. These counts move charge from anions to cations, so they compare only between sites with like neighbours, and to about 0.03 electron. In our tests such counts followed large changes of a gradient, but not always those of about 10%.", "Where the asymmetry is near 1, Vzz's sign and axis say little."]}, "run_times": {"this_property": ["r²SCAN+rVV10 single point with electric field gradients (66 atoms, 54 k-points): 17 s on 16 vCPUs (Intel Xeon).", "r²SCAN+rVV10 single point (66 atoms, 54 k-points): 23 s on 16 vCPUs (Intel Xeon).", "Together these used 11 vCPU-minutes."]}}